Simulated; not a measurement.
{"series": "On bare monoclinic HfO₂(-111), one Hf atom takes one hfac after another", "what_changes": "their number", "about": "These values are gathered from the members' own records, and the series may have further members that aren't given here. A pair of members is compared in the methods that have both. The methods disagree on it if two put it in opposite orders, each by more than any stated margin, and it's otherwise too close to tell if one is within that margin. Signs are counted likewise. A percentage is null where the mean size is within the margin. Agreement between methods doesn't show that they're right.", "quantities": [{"quantity": "the energy to take up the last ligand from its acid, in eV", "methods_and_checks": ["A model of a step in thermal atomic layer etching. Materials and reagents are varied systematically, so this pair needn't be a known or workable etch. Each value is the energy of its equation's right side less the left, so a large positive one is a very unfavourable step. What isn't in square brackets is a gas. Each gas is the one written molecule, though some would condense or form dimers, as those of Al and Ga do strongly. Plane-wave PAW DFT, with no zero-point terms. Learned potentials proposed the structures, r²SCAN+rVV10 converged them, and any other method is a single point on those. RPBE has no dispersion term, so can put a state that dispersion binds, as it does a large adsorbed molecule, far too high. This sort missed our check against whether acetylacetone etches oxide powders continuously, a little or not at all, which tests only an order. Over 9 cases, the energy of an atom's whole removal from one flat face in r²SCAN+rVV10 put 7 of 20 like pairs (35%) in the measured order, where the mark was 75% and chance gives 50%. So these energies alone don't tell which oxides an acid etches. No other acid was tested. Split afterwards, 4 of 6 pairs of one valence were right, but only 3 of the other 14. The likely reason is that these energies lack the entropy of the gas that is used up, and so favour a metal that takes more ligands. With two or more ligands on the atom, one search alone can miss a far lower form. "], "members": [{"member": "1", "note": "[surface] + Hhfac → [Hf with 1 hfac, 1 H]. hfac is hexafluoroacetylacetonate.", "r²SCAN+rVV10": -3.23, "HSE06-D3(BJ)": -3.0, "rev-vdW-DF2": -2.62, "RPBE": -0.86, "ωB97M-V": -3.35}, {"member": "2", "note": "[Hf with 1 hfac, 1 H] + Hhfac → [Hf with 2 hfac, 2 H]. With 2 hfac, 1 of the surface's own O has changed site. That state's energy includes this, on which the methods can differ much. hfac is hexafluoroacetylacetonate. By a learned potential, the surface with 2 hfac on its Hf atom and 2 H on its O atoms is metastable by about 0.6 eV.", "r²SCAN+rVV10": -2.45, "HSE06-D3(BJ)": -2.28, "rev-vdW-DF2": -1.97, "RPBE": -0.17, "ωB97M-V": -2.49}, {"member": "3", "note": "[Hf with 2 hfac, 2 H] + Hhfac → [Hf with 3 hfac, 3 H]. With 2 hfac, 1 of the surface's own O has changed site. That state's energy includes this, on which the methods can differ much. With 3 hfac, 1 proton lies under the surface, and no way there was calculated. So that state's energy isn't that of binding on top. With 3 hfac, a ligand is mainly bonded to a neighbouring Hf atom. hfac is hexafluoroacetylacetonate. By a learned potential, the surface with 3 hfac on its Hf atom and 3 H on its O atoms is metastable by about 1.7 eV. Its own record lists a doubt.", "r²SCAN+rVV10": -0.34, "HSE06-D3(BJ)": -0.02, "rev-vdW-DF2": -0.05, "RPBE": 1.06, "ωB97M-V": -0.28}, {"member": "4", "note": "[Hf with 3 hfac, 3 H] + Hhfac → [Hf with 4 hfac, 4 H]. With 3 hfac, 1 proton lies under the surface, and no way there was calculated. So that state's energy isn't that of binding on top. With 3 hfac, a ligand is mainly bonded to a neighbouring Hf atom. With 4 hfac, 1 proton lies under the surface, and no way there was calculated. So that state's energy isn't that of binding on top. With 4 hfac, the Hf atom has moved 4.2 Å from its site, and is already partly removed. hfac is hexafluoroacetylacetonate. By a learned potential, the surface with 3 hfac on its Hf atom and 3 H on its O atoms is metastable by about 1.7 eV. Its own record lists a doubt.", "r²SCAN+rVV10": -1.63, "HSE06-D3(BJ)": -1.18, "rev-vdW-DF2": -1.2, "RPBE": 0.67, "ωB97M-V": -1.63}], "agreement": {"margin": 0.03, "all methods but RPBE": {"on_each_member's_sign": {"agree": 3, "disagree": 0, "too_close_to_tell": 1}, "on_each_pair's_order": {"agree": 6, "disagree": 0}}, "all methods": {"on_each_member's_sign": {"agree": 2, "disagree": 2}, "on_each_pair's_order": {"agree": 6, "disagree": 0}}, "HSE06-D3(BJ) against r²SCAN+rVV10": {"on_each_member's_sign": {"agree": 3, "disagree": 0, "too_close_to_tell": 1}, "on_each_pair's_order": {"agree": 6, "disagree": 0}, "mean_difference": 0.293, "mean_absolute_difference_as_percent_of_the_mean_size": 15.3, "mean_absolute_difference_in_changes_between_members_as_percent_of_their_mean_size": 9.8}, "rev-vdW-DF2 against r²SCAN+rVV10": {"on_each_member's_sign": {"agree": 4, "disagree": 0}, "on_each_pair's_order": {"agree": 6, "disagree": 0}, "mean_difference": 0.453, "mean_absolute_difference_as_percent_of_the_mean_size": 23.7, "mean_absolute_difference_in_changes_between_members_as_percent_of_their_mean_size": 10.6}, "ωB97M-V against r²SCAN+rVV10": {"on_each_member's_sign": {"agree": 4, "disagree": 0}, "on_each_pair's_order": {"agree": 6, "disagree": 0}, "mean_difference": -0.025, "mean_absolute_difference_as_percent_of_the_mean_size": 2.9, "mean_absolute_difference_in_changes_between_members_as_percent_of_their_mean_size": 6.1}, "RPBE against r²SCAN+rVV10": {"on_each_member's_sign": {"agree": 2, "disagree": 2}, "on_each_pair's_order": {"agree": 6, "disagree": 0}, "mean_difference": 2.09, "mean_absolute_difference_as_percent_of_the_mean_size": 109.2, "mean_absolute_difference_in_changes_between_members_as_percent_of_their_mean_size": 30.9}}}]}